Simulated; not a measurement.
{"formula": "TmCuB5O10", "space_group": "Ibam", "property": "refractive index and optical absorption", "method": {"name": "r²SCAN by independent particles, moved to HSE06's gap, without excitons, local fields, phonons or spin–orbit coupling", "program": "our DFT code", "known_error": "We have no test on magnets or with 4f electrons held in the core, and in our tests on 54 other crystals with direct gaps over 1.2 eV, it missed the refractive index measured below the gap by 3% on average."}, "notes": ["The onsets share the error of HSE06's gap. In our tests on nine magnetic oxides of copper, HSE06's gap was always wider than the measured one, by 1.4 eV on average.", "The remaining notes are on the crystal's structure and ground state.", "Tm is calculated as trivalent, with its 4f electrons held in the core, so their moment and levels are left out. Its PAW file is pslibrary's, regenerated with an added f projector that was set by agreement with VASP.", "Tm's empty 4f level may really lie below the conduction band, and narrow the gap.", "r²SCAN can choose the wrong magnetic order, or give one to a crystal that really has none."], "caution": "Some of these results are doubtful; see the notes after them.", "values": {"refractive_index_at_long_wavelengths": 1.66, "electronic_permittivity": 2.77, "refractive_index_at_589_nm": 1.68, "refractive_index_at_589_nm_by_polarisation": {"along a": 1.61, "along b": 1.72, "along c": 1.71}, "birefringence_at_long_wavelengths": 0.109, "birefringence_at_589_nm": 0.116, "abbe_number": 71, "onset_of_direct_absorption_at_1_per_μm_eV": 5.6, "onset_above_band_gap_eV": 1.2, "onset_of_direct_absorption_at_10_per_μm_eV": 5.93, "direct_absorption_at_589_nm_per_μm": 0, "efficiency_of_an_ideal_solar_cell_0.5_μm_thick_by_direct_absorption_percent": 0.0}, "structure": {"cell": {"a": 6.164, "b": 8.478, "c": 12.6}, "sites": [["Tm", "4a", 0, 0, 0.25], ["Cu", "4c", 0, 0, 0], ["B", "4b", 0.5, 0, 0.25], ["B", "16k", 0.1175, 0.308, 0.0992], ["O", "8j", 0.1486, 0.3751, 0], ["O", "16k", 0.0639, 0.1556, 0.1119], ["O", "16k", 0.1513, 0.4052, 0.1863]], "relaxed_in": "r²SCAN", "starting_structure": "a measured one from the Crystallography Open Database"}, "ground_state": {"method": "r²SCAN", "program": "our DFT code", "energy_above_hull_meV_per_atom": 22, "magnetic_order_without_4f_moments": "ferromagnetic", "kind_of_order_is_decided_in_this_method": false}, "notes_on_the_results": {"notes": ["Every transition is moved up by 2.81 eV, which makes the least direct gap 4.62 eV, as in HSE06. The band gap in HSE06 is 4.40 eV, and without a phonon or the flip of a spin nothing is absorbed between the two.", "The transition across r²SCAN's least direct gap, at Γ, is forbidden or nearly so: its Kane energy 2|p|²/m is under 0.01 eV. No transition at that point up to 3.0 eV higher has a mean Kane energy of 1 eV.", "Direct absorption that is under 1 per μm, but can still matter in a thick piece, begins at the least direct gap of 4.62 eV.", "Some polarisation reaches 1 per μm at 5.57 eV, and at 5.86 eV all of them do, a spread of 0.29 eV. By axis, it is first reached at 5.86 eV along a, 5.57 eV along b and 5.83 eV along c. In between, the strongest absorption falls back to 0.00 per μm, at 5.76 eV.", "Up to 12 eV, the mean ε₂, smoothed, has peaks of 1.1 at 6.3 eV and 2.4 at 11.2 eV.", "The shift exceeds the gap that it corrects, so the strength of the absorption near the edge is uncertain. Where that absorption is strong, the index is uncertain too, even at long wavelengths. In a magnet one shift for all transitions is crude, and those within an ion's own shell, which colour many such crystals, are missing. The 4f electrons of Tm are held in the core, so every transition from or to them is missing, and the real crystal can absorb light below these onsets.", "The remaining notes are on the crystal's structure and ground state.", "The crystal's relaxation began in space group Iba2 with 34 atoms in the primitive cell, and ended within 0.03 Å of the higher symmetry of space group Ibam.", "The magnetic order is undecided, since the lowest states are too close to rank with confidence.", "The gap depends on the order: in r²SCAN and on the same k-points, another state, with opposed spins and no net moment, has a gap that is 0.12 eV wider.", "Without a U, the gap in r²SCAN of a compound with moments on an open d shell can be several times too narrow."]}, "run_times": {"this_property": ["Our DFT code, HSE06 single point with band energies (34 atoms, 32 k-points, bands at 4 k-points, spin-polarised): 8.3 min on 16 vCPUs (AMD EPYC).", "Our DFT code, r²SCAN single point with independent-particle optics, 2 runs (34 atoms, 135 k-points, spin-polarised): 71 s (1 k-point for the optics, 55 empty bands) and 17 min (91 empty bands) on 16 vCPUs (AMD EPYC).", "Together these used 7.0 vCPU-hours."]}}